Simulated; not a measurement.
{"formula": "NiRhB", "space_group": "Fdd2", "property": "relaxed structure and formation energy", "method": {"name": "r²SCAN", "program": "dft", "known_error": "On alloys and other crystals with few anions or none in our tests, it missed measured formation enthalpies by 0.05 eV per atom and volumes by 1.5% on average. Its competing phases and elements may have used any of our builds. Put on one zero, their energies agreed within 0.13 meV per atom in nine of ten, but about one magnetic run in fifty ended in another state."}, "notes": ["A learned potential took the relaxation's first steps, and DFT finished it. No distortion of lower symmetry was looked for, except any that an order of spins or orbitals brings, so the crystal may be unstable against one.", "The hull is built from a list of measured and predicted phases of these elements, in the same method. Most of those were relaxed by a learned potential and then loosely by DFT, which in a few left the potential's cell as it was.", "In our tests the cohesive energies of 22 transition metals missed by 0.4 eV per atom on average, and a compound carries its elements' errors in proportion.", "The states at the Fermi level are averaged over about 0.1 eV.", "The formation energy is relative to ferromagnetic fcc Ni, fcc Rh and α-rhombohedral B."], "structure": {"cell": {"a": 8.318, "b": 9.635, "c": 6.463}, "sites": [["Ni", "16b", 0.0732, 0.1156, 0], ["Rh", "16b", 0.0322, 0.1336, 0.4336], ["B", "16b", 0.0425, 0.2218, 0.7174]], "relaxed_in": "r²SCAN", "before_relaxation": {"source": "a calculated one from the Alexandria database", "space_group": "Fdd2", "cell": {"a": 8.409, "b": 9.712, "c": 6.517}, "sites": [["Ni", "16b", 0.0747, 0.116, 0], ["Rh", "16b", 0.0333, 0.1337, 0.4336], ["B", "16b", 0.0434, 0.2217, 0.7179]]}}, "values": {"formation_energy_eV_per_atom": -0.257, "energy_above_hull_meV_per_atom": 59, "cohesive_energy_eV_per_atom": 5.68, "band_gap_eV": 0.0, "states_at_fermi_level_per_eV_per_atom": 0.51, "unenhanced_sommerfeld_coefficient_mJ_per_K2_per_mol_of_atoms": 1.2, "density_g_per_cm3": 8.84, "volume_Å3_per_atom": 10.79, "magnetic_order": "none", "dimensions_of_bonding": 3, "is_polar": true, "nearest_neighbours_Å": {"Ni–B": 2.02, "Rh–B": 2.02}, "neighbours": {"Ni": "3 B (1 at 2.02, 1 at 2.11 and 1 at 2.31 Å), 3 Ni (1 at 2.54 and 2 at 2.64 Å) and 5 Rh at 2.61 to 2.83 Å", "Rh": "4 B at 2.02 to 2.25 Å, 5 Ni at 2.61 to 2.83 Å and 3 Rh (1 at 2.63 and 2 at 2.64 Å)", "B": "3 Ni (1 at 2.02, 1 at 2.11 and 1 at 2.31 Å) and 4 Rh at 2.02 to 2.25 Å"}, "lowest_mixture_of_other_formulas": [{"formula": "Rh3B2", "space_group": "P6_3/mmc", "share_of_atoms": 0.556, "formation_energy_eV_per_atom": -0.376, "structure_is_from": "our own calculations"}, {"formula": "Ni3B", "space_group": "Pnma", "share_of_atoms": 0.444, "formation_energy_eV_per_atom": -0.241, "structure_is_from": "the Materials Project"}], "energy_above_that_mixture_meV_per_atom": 59}, "notes_on_the_results": {"notes": ["Another structure of this formula, one from Alexandria in space group C2/m, lies 17 meV per atom below the crystal. That structure has a formation energy of −0.274 eV per atom and 9.9 Å³ per atom, and is listed with 6 atoms in its primitive cell. On its own mesh of k-points, that structure's gap is zero in r²SCAN.", "No lower state came from starting with parallel or opposed spins."]}, "run_times": {"relaxation_and_ground_state": ["The learned potential PET-OMat, first guess at the structure, which DFT may not use (12 atoms): 7 s on 4 vCPUs (AMD EPYC).", "r²SCAN single point, 2 runs (12 atoms): 28 s (360 k-points, light settings) and 37 s (72 k-points, spin-polarised) on 4 vCPUs (Intel Xeon).", "r²SCAN single point, 9 runs: from 9 s (12 atoms, 360 k-points, spin-polarised, light settings) to 76 s (24 atoms, 180 k-points, spin-polarised, light settings) on 16 vCPUs, summing to 4.8 min.", "r²SCAN relaxation (12 atoms, 7×7×7 k-mesh, 6 steps): 22 s on 16 vCPUs (Intel Xeon).", "r²SCAN single point with band energies (12 atoms, 360 k-points, bands at 264 k-points): 30 s on 16 vCPUs (Intel Xeon).", "Together these used 95 vCPU-minutes."]}}